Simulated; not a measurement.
{"formula": "Rb2HgTcCl6", "space_group": "C2/m", "property": "relaxed structure and formation energy", "method": {"name": "r²SCAN+rVV10", "program": "dft"}, "notes": ["The values with spin–orbit coupling rest on a further run, with no atom moved and the spins started along c. All the others leave it out.", "The hull is built from a list of measured and predicted phases of these elements, in the same method. Most of those were relaxed by a learned potential and then loosely by DFT, which in a few left the potential's cell as it was.", "In our tests the cohesive energies of 22 transition metals missed by 0.4 eV per atom on average, and a compound carries its elements' errors in proportion.", "The density takes Tc's mass number as 98.", "A label such as Cl1 counts that element's sites, in the structure's order.", "The formation energy is relative to bcc Rb, solid Hg, hcp Tc and Cl₂ molecules.", "Our list of phases has no other structure of this formula, so none was compared.", "Technetium has no stable isotope, so this crystal is radioactive.", "Its gap is called direct or indirect in the zone of the magnetic cell, which is twice as large as the crystal's primitive cell and folds its bands.", "Without a U, the gap in r²SCAN+rVV10 of a compound with moments on an open d shell can be several times too narrow.", "r²SCAN+rVV10 can choose the wrong magnetic order, or give one to a crystal that really has none."], "values": {"formation_energy_eV_per_atom": -1.456, "energy_above_hull_meV_per_atom": 121, "cohesive_energy_eV_per_atom": 3.15, "band_gap_eV": 1.7, "gap_is_direct": false, "least_direct_gap_eV": 1.8, "density_g_per_cm3": 3.14, "volume_Å3_per_atom": 36.09, "magnetic_order": "antiferromagnetic", "kind_of_order_is_decided_in_this_method": true, "net_moment_μB_per_formula_unit": 0.0, "formation_energy_with_spin_orbit_eV_per_atom": -1.446, "band_gap_with_spin_orbit_eV": 1.68, "dimensions_of_bonding": 3, "is_polar": false, "nearest_neighbours_Å": {"Tc–Cl": 2.36, "Rb–Cl": 3.34, "Hg–Cl": 3.53}, "neighbours": {"Rb": "9 Cl (2 at 3.34, 1 at 3.43 and 6 at 3.46 Å) and 1 Hg at 3.77 Å", "Hg": "4 Cl at 3.53 Å and 2 Rb at 3.77 Å", "Tc": "6 Cl at 2.36 Å [TcCl₆ octahedron]", "Cl1": "1 Tc at 2.36 Å and 3 Rb (1 at 3.43 and 2 at 3.46 Å)", "Cl2": "1 Tc at 2.36 Å, 3 Rb (1 at 3.34 and 2 at 3.46 Å) and 1 Hg at 3.53 Å"}, "lowest_mixture_of_other_formulas": [{"formula": "Rb2TcCl6", "space_group": "Fm-3m", "share_of_atoms": 0.9, "formation_energy_eV_per_atom": -1.752, "structure_is_from": "the Materials Project"}, {"formula": "Hg", "share_of_atoms": 0.1}], "energy_above_that_mixture_meV_per_atom": 121}, "structure": {"cell": {"a": 11.982, "b": 6.923, "c": 9.422, "beta": 112.54}, "sites": [["Rb", "4i", 0.2899, 0, 0.3515], ["Hg", "2a", 0, 0, 0], ["Tc", "2c", 0, 0, 0.5], ["Cl", "4i", 0.2072, 0, 0.6621], ["Cl", "8j", 0.0355, 0.2415, 0.345]], "relaxed_in": "r²SCAN+rVV10", "before_relaxation": {"source": "a calculated one from the Open Quantum Materials Database", "space_group": "R-3", "cell": {"a": 7.079, "c": 27.553}, "sites": [["Rb", "6c", 0, 0, 0.1278], ["Hg", "3a", 0, 0, 0], ["Tc", "3b", 0, 0, 0.5], ["Cl", "18f", 0.0211, 0.4995, 0.1154]]}}, "notes_on_the_results": {"notes": ["DFT reaches this structure both by itself and after a learned potential has taken the relaxation's first steps. No distortion of lower symmetry was looked for, except any that an order of spins or orbitals brings, so the crystal may be unstable against one.", "The crystal's relaxation began in space group R-3 with 10 atoms in the primitive cell, and didn't keep that symmetry.", "Through its 4 Cl, Hg shares edges with 2 Tc. Through its 6 Cl, Tc shares edges with 2 Hg. That count leaves out Rb."], "on_the_method": {"known_error": "On compounds with a large volume per atom in our tests, it missed measured formation enthalpies by 0.06 eV per atom and volumes by 1.7% on average. Its competing phases and elements may have used any of our builds. Put on one zero, their energies agreed within 0.13 meV per atom in nine of ten, but about one magnetic run in fifty ended in another state."}}, "run_times": {"relaxation_and_ground_state": ["The learned potential PET-MAD, first guess at the structure, which DFT may not use (10 atoms): 22 s on 4 vCPUs (Intel Xeon).", "r²SCAN+rVV10 single point, 8 runs (10 atoms): from 8 s (25 k-points, light settings) to 33 s (98 k-points, spin-polarised, light settings) on 4 vCPUs (Intel Xeon), summing to 2.5 min.", "r²SCAN+rVV10 single point, 8 runs (spin-polarised, light settings): from 8 s (20 atoms, 16 k-points) to 19 s (20 atoms, 32 k-points) on 16 vCPUs, summing to 1.8 min.", "r²SCAN+rVV10 relaxation, 9 runs (spin-polarised): from 5 s (10 atoms, 25 k-points, 6 steps) to 50 s (20 atoms, 18 k-points, 6 steps) on 16 vCPUs, summing to 3.5 min.", "r²SCAN+rVV10 single point with band energies, 3 runs (20 atoms, spin-polarised): from 22 s (12 k-points, bands at 11 k-points) to 77 s (64 k-points, bands at 65 k-points) on 16 vCPUs (Intel Xeon), summing to 2.9 min.", "r²SCAN+rVV10+SOC single point with band energies (20 atoms, 12 k-points, bands at 11 k-points): 65 s on 16 vCPUs (Intel Xeon).", "Together these used 2.6 vCPU-hours."]}}